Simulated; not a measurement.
{"film": "Rh", "face": "Rh(211)", "precursor": "Rh(cod)Cp", "co_reactants": ["O2"], "abbreviations": {"cod": "1,5-cyclooctadiene, C8H12", "CpH": "cyclopentadiene, C5H6", "Cp": "cyclopentadienyl, C5H5"}, "about": "A calculated cycle of thermal atomic layer deposition (ALD), in growth on one face of the film itself, so it says nothing of nucleation on another material. Its values are calculated, and use a measurement only where they say so. The precursor and the process may never have been tried, and volatility wasn't calculated. * marks an adsorbed species, (g) a gas and (s) a solid. Formulas show which atoms are joined, and no multiple bonds.", "caveat": "In rev-vdW-DF2's tests of this slab with Cl, CO and an adatom, a finer k-mesh than the energies' moved an energy of adsorption by up to 0.02 eV (1.3%), a wider cell (where the site was the same) by 0.006 eV (0.4%), and more held layers by 0.03 eV (1.7%), where the percentages are of those energies' mean size. The clean slab has no moment in rev-vdW-DF2, but r²SCAN+rVV10 has a magnetic state that is 2 meV an atom lower, which isn't used.", "series": ["Thermal ALD on Rh(211) with O2, in which the metal's precursor changes", "Thermal ALD on Rh(211) from Rh(cod)Cp, in which the co-reactant changes", "Thermal ALD from Rh(cod)Cp and O2, in which the film or its face changes"], "conditions": "Rh(cod)Cp at 10 Pa for 2 s, then O2 at 100 Pa for 10 s, each followed by 5 s in vacuum.", "method": {"slab": "The slab was cut from the crystal at rev-vdW-DF2's lattice (a = 3.811 Å), and is 8.4 Å thick, with its lowest 50% of atoms held. It has (111) terraces three atoms wide, between (100) steps.", "dft": "Plane-wave PAW DFT in our DFT code. Each adsorbed fragment and each step was calculated alone on a slab about 11 to 14 Å wide. Learned potentials proposed poses and paths, and rev-vdW-DF2 gave the structures and the adsorbates' harmonic vibrations. r²SCAN+rVV10, optB88-vdW and RPBE are single points on those. optB88-vdW is close kin to rev-vdW-DF2, so their agreement shows little. RPBE has no dispersion, and can leave a molecule unbound on those structures, which acts as a false barrier to its landing, so its kinetics means little for bulky precursors.", "network": "The steps were listed by rule: the loss of each ligand, the scissions of small fragments, chosen transfers of H and of ligands, and the ways to volatile products. A step outside that list may be faster. A metal complex or silane that any of our cycles doses is taken only in the pose in which it lands, even where a step makes it on the face. Some have a form that is lower by 0.2 to about 2 eV, so such a step can be far too slow. A larger ligand breaks down only by the one or two routes that a rough search with the learned potential PET-MAD found easiest, and takes H in one order. That choice matters: for one Ru precursor, adding other cycles' carbon fragments cut the growth 7 to 600 times, and the precursor's own deposition thousands of times.", "rates": "Harmonic transition-state theory, on the adsorbates' own modes less a saddle's lowest, with those under 50 cm⁻¹ raised to that, and ideal gases with their full entropy. There's no tunnelling, and equivalent paths count once. Diffusion and a molecule's landing in its adsorbed state are assumed to have no barrier. An atom joins or leaves a solid, with no barrier, as a bare adatom. On a flat face a lone one usually lies well above the solid, so the last ligand may leave more easily at a real step or island. A metal atom can also do so with one of the face's O, as at a kink, and in a further run with one halogen. Either can give etching, which may or may not be real. Where DFT's layers of a compound film's own elements, or of Al or Zn, gather into islands, atoms also pass straight between those and the solids, which can speed etching as well as growth, though a step's values are a lone adatom's. Other atoms first have to leave theirs.", "simulation": "Our own mean-field rate equations, with 15 sites a nm² and nothing fitted to measurements, ran from the clean face for up to 100 cycles. Residues can go on building up for thousands, so even a growth that isn't marked as still changing may later fall, or stop. By-products never return, one with a metal, Si or B but no C or H leaves no faster than its vapour pressure in that functional allows (where it isn't also a reactant, and the calculated solids and 100 Pa of O2 can make it up; RPBE's is often many powers of ten above the others', and can give false etching), and the face keeps its structure. In a cycle, residues stay on top and block the face, and a solid that their chemical potentials favour is only noted. The precursor was also run by itself, on the steps that all its cycles on this face share, and once more with its metal's carbides, nitrides, oxides and phosphides free to grow and one atomic layer of the film within reach. Any carbon of its own can also become graphite, with no barrier, in a third such run, and in no other. In those three its own O, and its N except on a nitride, are crowded as its other fragments are. No other solid has a surface of its own, so the model can miss the growth of an oxide that ends a real window. The cycles ended sooner only where they repeated exactly, or were very slow to integrate. Any others are marked as still changing if their deposit varied by over 5% plus 0.005 atoms a nm² in the last 30, unless they swing. A swing's mean can depend on the time steps. Bare foreign adatoms that are under 1e-20 a site name no solid, unless the face also holds islands of them, or bare carbon chains.", "crowding": "A fragment's binding weakens as in DFT's layers of it, or of one with the same two or more atoms other than H, and steeply beyond the densest, which a small cell can make too sharp for a large ligand. Any other, and NH3, is raised by the layer's spreading pressure times its van der Waals footprint, and if it's volatile by at most its binding. Any attraction in DFT's layers is left out, unless single atoms gather into islands. A gas with a calculated vapour pressure counts as volatile above 1e-4 Pa, a sharp switch that can itself start or stop the growth. Only this cycle's own layers lend their curves, so another cycle on this face may crowd the same fragment differently. A molecule that may lie on top of the layer takes almost no room, so one that evaporates slowly can pile up past a layer. A metal complex's saddle is raised as its reactants are, and any other by the mean of its two sides. There are no hydrogen bonds between unlike species, so NH3 and H2O are hindered too much. In 5678 of our rev-vdW-DF2 calculations of a fragment or a saddle in a layer of another, made after this rule was chosen, the mean rise was 0.52 eV, and 0.80 eV by this rule, whose mean error was 0.50 eV (77% of the rises' mean size). 40% of those layers were of O, CO, Cl or F, and 75% on pure metals. A full layer can jam, since a step's products need their whole size in it, which can give a false lack of growth. Growth can be very sensitive to those sizes: making one residue 7% smaller cut one cycle's a hundredfold, and giving fragments that differ only in H their own sizes, in place of one, moved some onsets by over 200 K, in several functionals alike. The model also assumes that H crowds only H, that bare metal atoms crowd only each other, that a co-reactant's own O, N, halogen, Si, B, Al or Zn species crowd only each other (but for O beside a halide or oxide precursor), and that all the rest crowd each other. In DFT's layers those groups do crowd each other. The assumption stands in for a real layer's defects and for reactions on top of it, so the groups' amounts can add up to more than a real face holds. One further run has a single group. Where a layer was calculated in two cells, and its lone fragment binds more strongly in the wider one than in the narrower, that gain is left out, as is any smaller repulsion."}, "checks_against_measurements": ["This model missed our pass mark against published processes (70% of each outcome right, and temperatures within 50 K, better than guessing their median and 75% in order). So did an earlier version, whose cases guided its changes. It ran at its own doses, on flat faces, and is fitted to no case, but wasn't built blind to any. Growth counted, self-limited or not, at any temperature that the paper tried, unless one foreign solid stayed favoured. The figures are rev-vdW-DF2's. Its new cases are too few for a pass. Of 6 processes that grew the metal, it grew it in 3, but all of those are just old cases with one more dose. In 6 that grew an oxide or a nitride, it grew no metal, but nothing else either. For 7 precursors, its temperatures of decomposition were a mean 219 K from the published ones (42% of the absolute temperature; +162 K with its sign), or 120 K (23%; +40 K) if their carbon can become graphite, against 85 K for guessing their median. Many of the published ones are only upper bounds, and one is disputed. On the old cases, which are no test of the changes, it grew the metal in 19 of the 24 that did (RPBE in 4, and rev-vdW-DF2 in 2 if every adsorbate crowds every other), and wrongly in 3 of the 11 that didn't. It was off by 78 K (16%; +58 K) in 18 lowest reported temperatures of growth, against 47 K for guessing, and by 267 K (50%; +255 K) in 8 of decomposition, or 126 K (24%; +37 K) with graphite, against 86 K. Temperatures outside 50 to 650 °C count as those ends, and without graphite 9 of the 15 precursors didn't decompose below 650 °C. Most of the processes that grew the metal burn the ligands of Ru, Rh or Ir, and none confirms the model's growth from a chloride, or of a silicide or an aluminide.", "Against the tabulated enthalpies of 26 whole reactions of 12 precursors (halides, carbonyls and RuO₄), for each molecule of precursor, the mean absolute error was 1.57 eV (47% of the mean size) in rev-vdW-DF2, 1.59 (47%) in r²SCAN+rVV10, 1.94 (57%) in optB88-vdW and 1.76 (52%) in RPBE. Every one was too far uphill in every method, so the methods' spread doesn't show this error. VASP repeated three of them in all but RPBE, and was a further 0.05 to 0.36 eV uphill (2% to 13% of the error). In rev-vdW-DF2, 93 differences between them of over 0.3 eV (5.1 on average) were 15% off, and 95% had the right sign. So rev-vdW-DF2 missed our pass mark (0.5 eV and 15%). For 3 that burn two precursors' ligands, the mean absolute error was 5.53 eV (8.9% of the mean size) in rev-vdW-DF2, 4.46 (7.1%) in r²SCAN+rVV10, 5.67 (9.1%) in optB88-vdW and 4.88 (7.8%) in RPBE. So rev-vdW-DF2 missed our pass mark (the same).", "Against 15 barriers of small molecules on Ru, Rh, Ir and NiAl, derived from measurements (three are those of functionals that match molecular beams, one of them RPBE), the mean absolute error was 0.41 eV (46% of the mean size) in rev-vdW-DF2, 0.50 (55%) in r²SCAN+rVV10, 0.35 (39%) in optB88-vdW and 0.16 (18%) in RPBE. On average rev-vdW-DF2 put the 7 from the gas 0.56 eV (77%) too low, the 5 splittings on the surface 0.29 eV (31%) too low and the 3 recombinations 0.28 eV (22%) too high. In rev-vdW-DF2, 29 differences between them of over 0.2 eV (0.87 on average) were 58% off, and 86% had the right sign. So rev-vdW-DF2 missed our pass mark (0.2 eV and 25%, with differences under 50% off and 85% right in sign). RPBE met it. Trends between faces are barely tested. No measured case had a halogen, a precursor or a large ligand, or was on Mo or a silicide.", "Against 9 binding energies of H, O and small molecules on Ru, Rh and Ir, derived from measurements, the mean absolute error was 0.33 eV (29% of the mean size) in rev-vdW-DF2, 0.49 (43%) in r²SCAN+rVV10, 0.33 (29%) in optB88-vdW and 0.29 (25%) in RPBE. In rev-vdW-DF2, all of them were too strong. RPBE's error is mostly that of NH₃ and two alkanes, which it binds too weakly or not at all. In rev-vdW-DF2, 7 differences between them of over 0.2 eV (0.61 on average) were 25% off, and 100% had the right sign. So rev-vdW-DF2 missed our pass mark (0.2 eV and 25%, with differences under 50% off and 85% right in sign). Trends between faces are barely tested. No measured case had a halogen, a precursor or a large ligand, or was on Mo or a compound."], "this_network": {"fragments": 141, "steps": {"with a saddle": 247, "with no saddle on their lowest proposed path": 2, "with an estimated top": 2, "left out for want of a value": 1}, "layers": 13, "left_out": ["Rh(cod)(Cp)* + O* → Rh(Cp)* + cyclo[CH(O)CH2CH2CHCHCH2CH2CH]*"]}, "how_steps_are_given": "All are for the bare face, and count from reactants that lie apart, so crowding changes them. A rate is the constant times each reactant's coverage, and a landing's is for one site at its dose's pressure. The bonds and the prefactor are rev-vdW-DF2's, and the prefactor goes with the electronic barrier at 300 °C. The lists of fastest steps rank only scissions, chosen transfers and desorption, and not additions or most other reverse steps, which may be faster.", "cycle": {"simulation": "rev-vdW-DF2's at 325 °C", "outcome": "self-limited growth", "its last cycle's balance for each Rh atom, to two figures, without traces but with side reactions, which an endless supply of gas can make huge": "Rh(cod)Cp(g) + 15 O2(g) → Rh(s) + 0.071 cod(g) + 11 CO2(g) + 1.6 CO(g) + 0.86 H2(g) + 7.2 H2O(g)", "route": "One closed route along that cycle's net flows, for one unit of Rh. Others run beside it, so its net reaction needn't be the balance.", "net": {"reaction": "Rh(cod)Cp(g) + 69/4 O2(g) → Rh(s) + 13 CO2(g) + 17/2 H2O(g)", "electronic energy, and free energy at 200, 300 and 400 °C with each gas at 1 bar, in eV": {"rev-vdW-DF2": [-71.82, -73.5, -73.93, -74.38], "r²SCAN+rVV10": [-71.09, -72.77, -73.21, -73.66], "optB88-vdW": [-71.87, -73.55, -73.99, -74.43], "RPBE": [-71.04, -72.72, -73.15, -73.6]}, "agreement": "The functionals agree on the sign at 300 °C, where they differ by up to 0.84 eV, or 1% of its mean size.", "by_other_methods": {"about": "Enthalpy at 298 K, partly from measurement. The gases and the solid's free atoms are in each method, in Gaussians, with rev-vdW-DF2's vibrations. The atoms condense by their elements' measured enthalpies of sublimation (CRC Handbook, 2000), and a compound forms from its elements in rev-vdW-DF2. It has no spin–orbit coupling, whose lowering of a heavy atom would put deposition further downhill. No rate or simulation uses it. Against the tabulated enthalpies of 12 reductions of gaseous halides and oxides by H₂, the mean absolute error was 0.46 eV (20% of the mean size) in ωB97M-V, 0.55 (23%) in ωB97M(2) and 0.35 (15%) in CCSD(T). So ωB97M-V missed our pass mark (0.5 eV and 15%). On the 26 reactions by which the slabs' methods were checked, the mean absolute error was 0.72 eV (21% of the mean size) in ωB97M-V, 0.85 (25%) in ωB97M(2) and 0.32 (9.4%) in CCSD(T). On the 3 that burn ligands, the mean absolute error was 1.68 eV (2.7% of the mean size) in ωB97M-V, 1.68 (2.7%) in ωB97M(2) and 0.32 (2.1%) in CCSD(T) (on the 1 that gave a value). No scored case had Rh or Ir.", "enthalpy_at_25_°C_eV": {"CCSD(T)": -76.06, "ωB97M-V": -75.16, "ωB97M(2)": -74.83}}}, "doses": [{"dose": "Rh(cod)Cp", "sum": "Rh(cod)Cp(g) + 15/2 O* → Rh(s) + 3 CCHCHC* + CO2(g) + 11/2 H2O(g)", "steps": [{"step": "Rh(cod)Cp(g) → Rh(cod)(Cp)*", "rev-vdW-DF2": [-3.16, 0.0, 3.7, 3.6, 3.6], "r²SCAN+rVV10": [-3.76, 0.0, 3.7, 3.6, 3.6], "optB88-vdW": [-3.07, 0.0, 3.7, 3.6, 3.6], "RPBE": [0.18, 0.18, -3.4, -3.2, -3.0]}, {"step": "Rh(cod)(Cp)* → Rh(cod)* + (Cp)*", "rev-vdW-DF2": [-1.62, 0.24, 10.9, 11.3, 11.6], "r²SCAN+rVV10": [-1.64, 0.31, 10.1, 10.7, 11.1], "optB88-vdW": [-1.68, 0.18, 11.5, 11.8, 12.0], "RPBE": [-2.35, 0.09, 12.4, 12.6, 12.7], "bonds_at_the_saddle": "Rh–C 2.46 Å", "log10_prefactor": 13.4}, {"step": "Rh(cod)* → Rh(cyclo[CH2CH2CHCHCH2CHCHCH])* + H*", "rev-vdW-DF2": [-0.23, 0.53, 8.2, 8.9, 9.4], "r²SCAN+rVV10": [-0.33, 0.5, 8.4, 9.1, 9.6], "optB88-vdW": [-0.11, 0.66, 6.8, 7.8, 8.4], "RPBE": [-0.01, 0.69, 6.5, 7.5, 8.2], "bonds_at_the_saddle": "C–H 1.41 Å", "log10_prefactor": 13.6}, {"step": "Rh(cyclo[CH2CH2CHCHCH2CHCHCH])* → Rh* + cyclo[CH2CH2CHCHCH2CHCHCH]*", "note": "Its top is the highest of several saddles.", "rev-vdW-DF2": [0.02, 3.2, 5.0, 6.2], "r²SCAN+rVV10": [-0.01, 0.94, 2.9, 4.7, 6.0], "optB88-vdW": [-0.06, 0.77, 4.8, 6.3, 7.3], "RPBE": [0.14, 0.84, 4.1, 5.7, 6.8], "bonds_at_the_saddle": "Rh–C 2.87 Å", "log10_prefactor": 13.0}, {"step": "cyclo[CH2CH2CHCHCH2CHCHCH]* → cyclo[CCH2CH2CHCHCH2CHCH]* + H*", "rev-vdW-DF2": [-0.28, 0.34, 10.6, 11.0, 11.3], "r²SCAN+rVV10": [-0.32, 0.34, 10.6, 11.0, 11.3], "optB88-vdW": [-0.14, 0.5, 8.9, 9.6, 10.1], "RPBE": [-0.19, 0.47, 9.3, 9.9, 10.3], "bonds_at_the_saddle": "C–H 1.56 Å", "log10_prefactor": 14.0}, {"step": "cyclo[CCH2CH2CHCHCH2CHCH]* → cyclo[CCCH2CH2CHCHCH2CH]* + H*", "rev-vdW-DF2": [-0.18, 0.6, 8.4, 9.3, 9.9], "r²SCAN+rVV10": [-0.33, 0.52, 9.2, 10.0, 10.5], "optB88-vdW": [-0.11, 0.72, 7.1, 8.2, 9.0], "RPBE": [0.06, 0.88, 5.5, 6.9, 7.9], "bonds_at_the_saddle": "C–H 1.49 Å", "log10_prefactor": 14.6}, {"step": "cyclo[CCCH2CH2CHCHCH2CH]* → cyclo[CCCH2CH2CCHCH2CH]* + H*", "rev-vdW-DF2": [0.33, 0.77, 6.7, 7.9, 8.7], "r²SCAN+rVV10": [0.29, 0.78, 6.7, 7.8, 8.7], "optB88-vdW": [0.39, 0.84, 6.0, 7.3, 8.2], "RPBE": [0.49, 0.94, 4.9, 6.4, 7.5], "bonds_at_the_saddle": "C–H 1.72 Å", "log10_prefactor": 14.7}, {"step": "cyclo[CCCH2CH2CCHCH2CH]* → cyclo[CCCH2CH2CCCH2CH]* + H*", "rev-vdW-DF2": [-0.66, 0.28, 11.2, 11.5, 11.7], "r²SCAN+rVV10": [-0.75, 0.28, 11.2, 11.5, 11.7], "optB88-vdW": [-0.57, 0.39, 10.0, 10.5, 10.9], "RPBE": [-0.41, 0.56, 8.2, 9.1, 9.6], "bonds_at_the_saddle": "C–H 1.57 Å", "log10_prefactor": 14.0}, {"step": "cyclo[CCCH2CH2CCCH2CH]* → cyclo[CCCH2CHCCCHCH2]* + H*", "rev-vdW-DF2": [-0.08, 0.67, 7.1, 8.2, 8.9], "r²SCAN+rVV10": [-0.11, 0.69, 7.0, 8.0, 8.8], "optB88-vdW": [-0.02, 0.76, 6.1, 7.3, 8.2], "RPBE": [0.06, 0.82, 5.5, 6.8, 7.8], "bonds_at_the_saddle": "C–H 1.58 Å", "log10_prefactor": 14.1}, {"step": "cyclo[CCCH2CHCCCHCH2]* → CCHCH2CCCH2CHC*", "rev-vdW-DF2": [-0.37, 4.0, 5.6, 6.8], "r²SCAN+rVV10": [-0.47, 0.91, 4.1, 5.7, 6.9], "optB88-vdW": [-0.29, 0.95, 3.6, 5.4, 6.6], "RPBE": [-0.28, 3.9, 5.6, 6.8], "bonds_at_the_saddle": "C–C 1.94 Å", "log10_prefactor": 13.7}, {"step": "CCHCH2CCCH2CHC* → CCHCH2CCCHCHC* + H*", "rev-vdW-DF2": [-0.51, 0.56, 8.4, 9.3, 9.9], "r²SCAN+rVV10": [-0.62, 0.53, 8.8, 9.6, 10.1], "optB88-vdW": [-0.47, 0.63, 7.6, 8.6, 9.3], "RPBE": [-0.52, 0.56, 8.4, 9.3, 9.9], "bonds_at_the_saddle": "C–H 1.52 Å", "log10_prefactor": 14.2}, {"step": "CCHCH2CCCHCHC* → CCH2CHC* + CCHCHC*", "rev-vdW-DF2": [-0.07, 1.6, -3.7, -0.7, 1.4], "r²SCAN+rVV10": [-0.24, 1.55, -3.2, -0.3, 1.7], "optB88-vdW": [0.0, 1.69, -4.6, -1.5, 0.7], "RPBE": [-0.09, 1.65, -4.2, -1.1, 1.0], "bonds_at_the_saddle": "C–C 1.97 Å", "log10_prefactor": 13.4}, {"step": "(Cp)* → cyclo[CCHCHCHCH]* + H*", "rev-vdW-DF2": [0.12, 0.76, 6.8, 8.0, 8.8], "r²SCAN+rVV10": [-0.07, 0.64, 8.1, 9.1, 9.7], "optB88-vdW": [0.25, 0.91, 5.2, 6.7, 7.7], "RPBE": [0.53, 1.18, 2.4, 4.4, 5.7], "bonds_at_the_saddle": "C–H 1.58 Å", "log10_prefactor": 14.7}, {"step": "cyclo[CCHCHCHCH]* → cyclo[CCCHCHCH]* + H*", "rev-vdW-DF2": [0.24, 0.83, 5.5, 6.8, 7.7], "r²SCAN+rVV10": [0.27, 0.91, 4.6, 6.1, 7.1], "optB88-vdW": [0.27, 0.9, 4.8, 6.2, 7.3], "RPBE": [0.31, 0.83, 5.5, 6.8, 7.8], "bonds_at_the_saddle": "C–H 1.57 Å", "log10_prefactor": 14.1}, {"step": "cyclo[CCCHCHCH]* → CCHCHCHC*", "rev-vdW-DF2": [-1.0, 0.44, 9.0, 9.8, 10.3], "r²SCAN+rVV10": [-1.07, 0.44, 9.1, 9.8, 10.4], "optB88-vdW": [-1.0, 0.48, 8.6, 9.4, 10.0], "RPBE": [-1.07, 0.36, 9.9, 10.5, 10.9], "bonds_at_the_saddle": "C–C 1.85 Å", "log10_prefactor": 13.7}, {"step": "CCHCHCHC* → CCHCHCC* + H*", "rev-vdW-DF2": [0.41, 1.03, 3.8, 5.5, 6.7], "r²SCAN+rVV10": [0.3, 0.99, 4.3, 5.9, 7.0], "optB88-vdW": [0.52, 1.15, 2.6, 4.5, 5.9], "RPBE": [0.51, 1.13, 2.8, 4.7, 6.0], "bonds_at_the_saddle": "C–H 1.72 Å", "log10_prefactor": 14.6}, {"step": "CCHCHCC* → CCHCHC* + C*", "rev-vdW-DF2": [-0.3, 1.31, -0.2, 2.2, 3.9], "r²SCAN+rVV10": [-0.46, 1.33, -0.4, 2.0, 3.7], "optB88-vdW": [-0.18, 1.4, -1.1, 1.4, 3.2], "RPBE": [-0.21, 1.4, -1.1, 1.4, 3.2], "bonds_at_the_saddle": "C–C 2.03 Å", "log10_prefactor": 13.7}, {"step": "CCH2CHC* → CCHCHC* + H*", "rev-vdW-DF2": [-0.33, 0.63, 8.0, 8.9, 9.6], "r²SCAN+rVV10": [-0.41, 0.62, 8.1, 9.0, 9.6], "optB88-vdW": [-0.25, 0.74, 6.9, 8.0, 8.7], "RPBE": [-0.19, 0.75, 6.7, 7.8, 8.6], "bonds_at_the_saddle": "C–H 1.41 Å", "log10_prefactor": 14.4}, {"step": "Rh* → Rh(s)", "reaction_energy_eV": {"rev-vdW-DF2": -0.4, "r²SCAN+rVV10": -0.39, "optB88-vdW": -0.38, "RPBE": -0.34}}, {"step": "C* + O* → CO*", "rev-vdW-DF2": [-0.45, 1.25, -0.7, 1.6, 3.3], "r²SCAN+rVV10": [-0.34, 1.33, -1.5, 1.0, 2.7], "optB88-vdW": [-0.59, 1.19, 0.0, 2.2, 3.7], "RPBE": [-0.75, 1.32, -1.4, 1.0, 2.8], "bonds_at_the_saddle": "C–O 2.04 Å", "log10_prefactor": 12.7}, {"step": "CO* + O* → CO2*", "rev-vdW-DF2": [0.62, 1.23, -1.0, 1.3, 2.9], "r²SCAN+rVV10": [0.47, 1.14, -0.1, 2.0, 3.5], "optB88-vdW": [0.7, 1.29, -1.7, 0.7, 2.4], "RPBE": [1.05, 1.63, -5.2, -2.2, -0.1], "bonds_at_the_saddle": "C–O 1.89 Å", "log10_prefactor": 12.1}, {"step": "CO2* → CO2(g)", "rev-vdW-DF2": [0.69, 0.69, 9.2, 10.5, 11.4], "r²SCAN+rVV10": [1.05, 1.05, 5.5, 7.4, 8.7], "optB88-vdW": [0.61, 0.61, 10.0, 11.2, 11.9], "RPBE": [-0.37, 0.0, 13.0, 13.1, 13.1], "log10_prefactor": 16.6}, {"step": "H* + O* → OH*", "times": "11", "rev-vdW-DF2": [-0.11, 0.82, 5.0, 6.4, 7.4], "r²SCAN+rVV10": [-0.13, 0.86, 4.5, 6.1, 7.1], "optB88-vdW": [-0.13, 0.88, 4.3, 5.9, 7.0], "RPBE": [-0.14, 0.95, 3.6, 5.3, 6.5], "bonds_at_the_saddle": "O–H 1.46 Å", "log10_prefactor": 13.6}, {"step": "2 OH* → H2O* + O*", "times": "11/2", "rev-vdW-DF2": [0.6, 0.68, 6.3, 7.4, 8.1], "r²SCAN+rVV10": [0.72, 0.75, 5.6, 6.7, 7.6], "optB88-vdW": [0.62, 0.68, 6.3, 7.3, 8.1], "RPBE": [0.54, 0.8, 5.0, 6.3, 7.2], "bonds_at_the_saddle": "O–H 1.30 Å, H–O 1.16 Å", "log10_prefactor": 13.3}, {"step": "H2O* → H2O(g)", "times": "11/2", "rev-vdW-DF2": [0.65, 0.65, 8.3, 9.4, 10.0], "r²SCAN+rVV10": [0.8, 0.8, 6.8, 8.1, 8.9], "optB88-vdW": [0.65, 0.65, 8.3, 9.3, 10.0], "RPBE": [0.23, 0.23, 12.8, 13.0, 13.1], "log10_prefactor": 15.1}]}, {"dose": "O2", "sum": "3 CCHCHC* + 69/4 O2(g) → 12 CO2(g) + 3 H2O(g) + 15/2 O*", "steps": [{"step": "O2(g) → O2*", "times": "69/4", "rev-vdW-DF2": [-2.22, 0.0, 5.2, 5.1, 5.1], "r²SCAN+rVV10": [-2.15, 0.0, 5.2, 5.1, 5.1], "optB88-vdW": [-2.24, 0.0, 5.2, 5.1, 5.1], "RPBE": [-1.64, 0.0, 5.2, 5.1, 5.1]}, {"step": "O2* → 2 O*", "times": "69/4", "rev-vdW-DF2": [-2.45, 0.23, 10.8, 11.2, 11.5], "r²SCAN+rVV10": [-2.6, 0.33, 9.7, 10.3, 10.7], "optB88-vdW": [-2.46, 0.2, 11.1, 11.4, 11.7], "RPBE": [-2.34, 0.22, 10.9, 11.3, 11.6], "bonds_at_the_saddle": "O–O 1.72 Å", "log10_prefactor": 13.2}, {"step": "CCHCHC* + O* → CCHCHCO*", "times": "3", "rev-vdW-DF2": [0.19, 1.17, 0.2, 2.3, 3.9], "r²SCAN+rVV10": [0.28, 1.21, -0.2, 2.1, 3.6], "optB88-vdW": [0.14, 1.19, 0.0, 2.2, 3.8], "RPBE": [0.21, 1.35, -1.7, 0.8, 2.6], "bonds_at_the_saddle": "C–O 1.86 Å", "log10_prefactor": 12.7}, {"step": "CCHCHCO* → CHCHC* + CO*", "times": "3", "rev-vdW-DF2": [-1.01, 0.23, 11.3, 11.8, 12.1], "r²SCAN+rVV10": [-1.1, 0.21, 11.5, 11.9, 12.2], "optB88-vdW": [-1.05, 0.22, 11.4, 11.8, 12.2], "RPBE": [-1.38, 0.0, 13.0, 13.1, 13.1], "bonds_at_the_saddle": "C–C 1.77 Å", "log10_prefactor": 13.8}, {"step": "CHCHC* + O* → CHCHCO*", "times": "3", "rev-vdW-DF2": [0.47, 1.35, -1.5, 0.9, 2.7], "r²SCAN+rVV10": [0.49, 1.38, -1.9, 0.7, 2.5], "optB88-vdW": [0.41, 1.37, -1.8, 0.7, 2.5], "RPBE": [0.44, 1.55, -3.6, -0.8, 1.2], "bonds_at_the_saddle": "C–O 1.95 Å", "log10_prefactor": 12.8}, {"step": "CHCHCO* → C2H2* + CO*", "times": "3", "rev-vdW-DF2": [-1.02, 0.44, 9.1, 9.8, 10.4], "r²SCAN+rVV10": [-1.07, 0.43, 9.2, 9.9, 10.5], "optB88-vdW": [-0.97, 0.51, 8.3, 9.2, 9.9], "RPBE": [-1.09, 0.49, 8.6, 9.4, 10.0], "bonds_at_the_saddle": "C–C 1.77 Å", "log10_prefactor": 13.7}, {"step": "C2H2* → CHC* + H*", "times": "3", "rev-vdW-DF2": [-0.43, 0.21, 12.4, 12.6, 12.7], "r²SCAN+rVV10": [-0.5, 0.18, 12.7, 12.8, 12.9], "optB88-vdW": [-0.37, 0.28, 11.5, 11.9, 12.1], "RPBE": [-0.44, 0.2, 12.4, 12.6, 12.7], "bonds_at_the_saddle": "C–H 1.55 Å", "log10_prefactor": 14.4}, {"step": "CHC* → C2* + H*", "times": "3", "rev-vdW-DF2": [0.39, 1.05, 3.4, 5.1, 6.4], "r²SCAN+rVV10": [0.32, 1.05, 3.4, 5.2, 6.4], "optB88-vdW": [0.44, 1.11, 2.7, 4.6, 5.9], "RPBE": [0.48, 1.13, 2.5, 4.5, 5.8], "bonds_at_the_saddle": "C–H 1.56 Å", "log10_prefactor": 14.4}, {"step": "C2* + O* → CCO*", "times": "3", "rev-vdW-DF2": [-0.06, 1.77, -6.2, -2.9, -0.6], "r²SCAN+rVV10": [0.02, 1.87, -7.2, -3.8, -1.3], "optB88-vdW": [-0.08, 1.73, -5.8, -2.6, -0.3], "RPBE": [-0.25, 1.9, -7.6, -4.1, -1.6], "bonds_at_the_saddle": "C–O 2.06 Å", "log10_prefactor": 12.7}, {"step": "CCO* → CO* + C*", "times": "3", "rev-vdW-DF2": [-0.96, 0.45, 8.7, 9.5, 10.1], "r²SCAN+rVV10": [-1.08, 0.47, 8.5, 9.4, 10.0], "optB88-vdW": [-0.93, 0.45, 8.7, 9.5, 10.1], "RPBE": [-1.0, 0.44, 8.8, 9.6, 10.2], "bonds_at_the_saddle": "C–C 1.90 Å", "log10_prefactor": 13.5}, {"step": "C* + O* → CO*", "times": "3", "values": "as above"}, {"step": "CO* + O* → CO2*", "times": "12", "values": "as above"}, {"step": "CO2* → CO2(g)", "times": "12", "values": "as above"}, {"step": "H* + O* → OH*", "times": "6", "values": "as above"}, {"step": "2 OH* → H2O* + O*", "times": "3", "values": "as above"}, {"step": "H2O* → H2O(g)", "times": "3", "values": "as above"}]}]}, "competing_reactions": {"fastest_steps_of_each_reactant_and_ligand": {"Rh(cod)(Cp)*": [{"step": "Rh(cod)(Cp)* → Rh(cod)* + (Cp)*", "values": "as above"}, {"step": "Rh(cod)(Cp)* → Rh(cyclo[CCH2CH2CHCHCH2CH2CH])(Cp)* + H*", "rev-vdW-DF2": [-1.56, 0.34, 10.4, 10.9, 11.2], "r²SCAN+rVV10": [-1.69, 0.33, 10.5, 11.0, 11.3], "optB88-vdW": [-1.51, 0.42, 9.5, 10.2, 10.6], "RPBE": [-1.81, 0.36, 10.1, 10.7, 11.0], "bonds_at_the_saddle": "C–H 1.56 Å", "log10_prefactor": 13.9}, {"step": "Rh(cod)(Cp)* → Rh(cyclo[CCHCHCHCH])(cod)* + H*", "rev-vdW-DF2": [-1.13, 0.47, 9.7, 10.4, 10.8], "r²SCAN+rVV10": [-1.21, 0.38, 10.7, 11.1, 11.5], "optB88-vdW": [-1.06, 0.62, 8.1, 9.1, 9.7], "RPBE": [-1.47, 0.48, 9.6, 10.3, 10.8], "bonds_at_the_saddle": "C–H 1.57 Å", "log10_prefactor": 14.5}, {"step": "Rh(cod)(Cp)* → Rh(cod)Cp(g)", "rev-vdW-DF2": [3.16, 3.16, -15.5, -9.5, -5.3], "r²SCAN+rVV10": [3.76, 3.76, -21.9, -14.8, -9.8], "optB88-vdW": [3.07, 3.07, -14.5, -8.6, -4.6], "RPBE": [-0.18, 0.0, 13.0, 13.1, 13.1], "log10_prefactor": 18.3}], "O2*": [{"step": "O2* → 2 O*", "values": "as above"}, {"step": "O2* → O2(g)", "rev-vdW-DF2": [2.22, 2.22, -6.6, -2.6, 0.2], "r²SCAN+rVV10": [2.15, 2.15, -5.9, -2.0, 0.7], "optB88-vdW": [2.24, 2.24, -6.9, -2.8, 0.0], "RPBE": [1.64, 1.64, -0.4, 2.5, 4.5], "log10_prefactor": 16.9}], "cod*": [{"step": "cod* → cyclo[CH2CH2CHCHCH2CHCHCH]* + H*", "rev-vdW-DF2": [-0.4, 0.34, 10.2, 10.6, 10.9], "r²SCAN+rVV10": [-0.5, 0.29, 10.7, 11.0, 11.2], "optB88-vdW": [-0.35, 0.43, 9.2, 9.8, 10.2], "RPBE": [-0.14, 0.59, 7.5, 8.4, 9.0], "bonds_at_the_saddle": "C–H 1.37 Å", "log10_prefactor": 13.6}, {"step": "cod* → cyclo[CCH2CH2CHCHCH2CH2CH]* + H*", "rev-vdW-DF2": [-0.22, 0.4, 9.7, 10.2, 10.6], "r²SCAN+rVV10": [-0.31, 0.39, 9.8, 10.3, 10.6], "optB88-vdW": [-0.05, 0.56, 8.0, 8.8, 9.4], "RPBE": [0.02, 0.67, 6.9, 7.8, 8.5], "bonds_at_the_saddle": "C–H 1.57 Å", "log10_prefactor": 13.8}, {"step": "cod* + O* → cyclo[CCH2CH2CHCHCH2CH2CH]* + OH*", "rev-vdW-DF2": [-0.33, 1.13, 2.6, 4.4, 5.7], "r²SCAN+rVV10": [-0.44, 1.17, 2.2, 4.1, 5.4], "optB88-vdW": [-0.19, 1.2, 1.9, 3.8, 5.2], "RPBE": [-0.12, 1.48, -1.0, 1.4, 3.1], "bonds_at_the_saddle": "C–H 1.44 Å, H–O 1.25 Å", "log10_prefactor": 14.4}, {"step": "cod* → cod(g)", "rev-vdW-DF2": [2.73, 2.73, -10.5, -5.5, -2.0], "r²SCAN+rVV10": [3.17, 3.17, -15.2, -9.4, -5.3], "optB88-vdW": [2.69, 2.69, -10.1, -5.2, -1.7], "RPBE": [0.95, 0.95, 8.3, 10.1, 11.2], "log10_prefactor": 18.5}], "(Cp)*": [{"step": "(Cp)* → cyclo[CCHCHCHCH]* + H*", "values": "as above"}, {"step": "(Cp)* + O* → cyclo[CCHCHCHCH]* + OH*", "rev-vdW-DF2": [0.01, 1.24, 1.2, 3.2, 4.7], "r²SCAN+rVV10": [-0.21, 1.21, 1.5, 3.5, 4.9], "optB88-vdW": [0.12, 1.33, 0.2, 2.4, 4.0], "RPBE": [0.39, 1.58, -2.4, 0.2, 2.1], "bonds_at_the_saddle": "C–H 1.45 Å, H–O 1.18 Å", "log10_prefactor": 14.1}]}, "the_precursor_alone": {"gases_given_off_less_taken_up_per_nm2": {"H2(g)": 8.6, "Rh(cod)Cp(g)": -1.4, "C2H2(g)": 0.22}, "left_on_each_nm2": {"CCHCC*": 2.0, "CCHC*": 1.5, "CCHCHC*": 0.96, "C2*": 0.26, "CHCCCHCHC*": 0.079}, "one_of_its_routes": "Rh(cod)Cp(g) → Rh(s) + 2 CCHCHC* + 5/3 CCHC* + 17/3 H2(g)", "steps": [{"step": "Rh(cod)Cp(g) → Rh(cod)(Cp)*", "values": "as above"}, {"step": "Rh(cod)(Cp)* → Rh(cod)* + (Cp)*", "values": "as above"}, {"step": "Rh(cod)* → Rh(cyclo[CH2CH2CHCHCH2CHCHCH])* + H*", "values": "as above"}, {"step": "Rh(cyclo[CH2CH2CHCHCH2CHCHCH])* → Rh* + cyclo[CH2CH2CHCHCH2CHCHCH]*", "values": "as above"}, {"step": "cyclo[CH2CH2CHCHCH2CHCHCH]* → cyclo[CCH2CH2CHCHCH2CHCH]* + H*", "values": "as above"}, {"step": "cyclo[CCH2CH2CHCHCH2CHCH]* → cyclo[CCCH2CH2CHCHCH2CH]* + H*", "values": "as above"}, {"step": "cyclo[CCCH2CH2CHCHCH2CH]* → cyclo[CCCH2CH2CCHCH2CH]* + H*", "values": "as above"}, {"step": "cyclo[CCCH2CH2CCHCH2CH]* → cyclo[CCCH2CH2CCCH2CH]* + H*", "values": "as above"}, {"step": "cyclo[CCCH2CH2CCCH2CH]* → cyclo[CCCH2CHCCCHCH2]* + H*", "values": "as above"}, {"step": "cyclo[CCCH2CHCCCHCH2]* → CCHCH2CCCH2CHC*", "values": "as above"}, {"step": "CCHCH2CCCH2CHC* → CCHCH2CCCHCHC* + H*", "values": "as above"}, {"step": "CCHCH2CCCHCHC* → CCH2CHC* + CCHCHC*", "values": "as above"}, {"step": "(Cp)* → cyclo[CCHCHCHCH]* + H*", "values": "as above"}, {"step": "cyclo[CCHCHCHCH]* → cyclo[CCCHCHCH]* + H*", "values": "as above"}, {"step": "cyclo[CCCHCHCH]* → CCHCHCHC*", "values": "as above"}, {"step": "CCHCHCHC* → CHCHC* + CHC*", "rev-vdW-DF2": [-0.08, 1.17, 1.4, 3.5, 5.0], "r²SCAN+rVV10": [-0.24, 1.15, 1.6, 3.7, 5.1], "optB88-vdW": [-0.01, 1.24, 0.7, 2.9, 4.4], "RPBE": [-0.09, 1.22, 0.9, 3.0, 4.6], "bonds_at_the_saddle": "C–C 2.01 Å", "log10_prefactor": 13.8}, {"step": "CCH2CHC* → CCHCHC* + H*", "values": "as above"}, {"step": "CHCHC* → CCHC* + H*", "rev-vdW-DF2": [0.36, 0.97, 4.5, 6.1, 7.2], "r²SCAN+rVV10": [0.32, 0.97, 4.5, 6.1, 7.2], "optB88-vdW": [0.46, 1.09, 3.3, 5.1, 6.4], "RPBE": [0.5, 1.13, 2.9, 4.8, 6.1], "bonds_at_the_saddle": "C–H 1.56 Å", "log10_prefactor": 14.7}, {"step": "CHC* → C2* + H*", "times": "1/3", "values": "as above"}, {"step": "C2* → 2 C*", "times": "1/3", "rev-vdW-DF2": [-0.57, 1.45, -1.9, 0.8, 2.6], "r²SCAN+rVV10": [-0.72, 1.53, -2.7, 0.1, 2.0], "optB88-vdW": [-0.42, 1.48, -2.2, 0.5, 2.3], "RPBE": [-0.5, 1.4, -1.4, 1.2, 2.9], "bonds_at_the_saddle": "C–C 1.93 Å", "log10_prefactor": 13.5}, {"step": "CHC* + C* → CCHC*", "times": "2/3", "rev-vdW-DF2": [0.89, 1.95, -7.6, -3.9, -1.4], "r²SCAN+rVV10": [1.07, 2.07, -8.8, -5.0, -2.3], "optB88-vdW": [0.8, 2.01, -8.2, -4.4, -1.8], "RPBE": [0.83, 1.99, -8.0, -4.3, -1.7], "bonds_at_the_saddle": "C–C 1.80 Å", "log10_prefactor": 13.2}, {"step": "2 H* → H2*, with no saddle by assumption", "times": "17/3", "note": "Many starts of H2* fell apart as they relaxed on the learned potential PET-MAD, so the simulation lets it split and rejoin with no saddle, beside any path that has one. DFT didn't test that.", "reaction_energy_eV": {"rev-vdW-DF2": 0.54, "r²SCAN+rVV10": 0.6, "optB88-vdW": 0.52, "RPBE": 0.48}}, {"step": "H2* → H2(g)", "times": "17/3", "rev-vdW-DF2": [0.59, 0.59, 8.3, 9.3, 10.0], "r²SCAN+rVV10": [0.75, 0.75, 6.5, 7.8, 8.7], "optB88-vdW": [0.52, 0.52, 9.0, 9.8, 10.4], "RPBE": [0.38, 0.38, 10.5, 11.1, 11.5], "log10_prefactor": 14.4}, {"step": "Rh* → Rh(s)", "values": "as above"}]}, "by_thermodynamics": {"about": "Each reactant's most favourable overall reaction by itself or with the film, whatever its rate, among the calculated solids and this network's gases, by rev-vdW-DF2's free energy at 300 °C.", "Rh(cod)Cp": {"reaction": "Rh(cod)Cp(g) → Rh(s) + 35/4 C(s) + 17/4 CH4(g)", "electronic energy, and free energy at 200, 300 and 400 °C with each gas at 1 bar, in eV": {"rev-vdW-DF2": [-5.31, -7.59, -8.02, -8.43], "r²SCAN+rVV10": [-5.47, -7.75, -8.17, -8.58], "optB88-vdW": [-5.5, -7.78, -8.2, -8.61], "RPBE": [-4.63, -6.91, -7.34, -7.74]}, "agreement": "The functionals agree on the sign at 300 °C, where they differ by up to 0.86 eV, or 11% of its mean size."}, "O2": {"reaction": "Rh(s) + O2(g) → RhO2(s)", "electronic energy, and free energy at 200, 300 and 400 °C with each gas at 1 bar, in eV": {"rev-vdW-DF2": [-2.83, -1.84, -1.65, -1.45], "r²SCAN+rVV10": [-3.03, -2.04, -1.85, -1.66], "optB88-vdW": [-3.05, -2.07, -1.87, -1.68], "RPBE": [-1.83, -0.85, -0.65, -0.46]}, "agreement": "The functionals agree on the sign at 300 °C, where they differ by up to 1.22 eV, or 81% of its mean size."}}, "decomposition_in_the_gas": {"method": "Single points in Gaussian bases in our DFT code, on PBE0-D3(BJ) structures, for the single steps that a search with the learned potential OrbMol-v2 found likeliest. Saddles have transition-state theory's rates, and bonds that break without one a ceiling, from rejoining at every collision. The rates are for 10 Pa of the vapour in 100 Pa of N2, and are forward ones alone, so less is lost where the products rejoin. Surfaces, chains and routes of several steps aren't counted, and can be far faster. Against 5 measured rates of silanes' and aluminium alkyls' eliminations at high pressure, the rates were off by a mean factor of 18.1 in ωB97M-V, 19.8 in PBE0-D3(BJ) and 86.0 in r²SCAN-D4. As free-energy barriers, in ωB97M-V, 8 differences between them of over 0.2 eV (0.68 on average) were 29% off, and 100% had the right sign. So ωB97M-V missed our pass mark (tenfold, with differences under 50% off and 85% right in sign). No transition metal's rate was checked, nor the slowing at low pressure. These rates aren't in the simulation.", "Rh(cod)Cp": {"fastest_at_400_°C": "Rh(cod)Cp → RhCp + cod", "doubts": ["A cyclic diene can pass its hydrogens to the metal and on to another ligand, or lose them as H2, in several steps, which the total lacks.", "Some of these results are doubtful; see the notes after them."], "log10 of a ceiling on the calculated channels' forward rate per second at 200, 300 and 400 °C": {"ωB97M-V": [-16.3, -9.9, -5.5], "PBE0-D3(BJ)": [-18.6, -11.9, -7.1], "r²SCAN-D4": [-21.1, -14.0, -8.9], "ωB97M(2)": [-23.5, -15.9, -10.6], "CCSD(T)": [-22.4, -15.0, -9.7]}, "notes_on_the_results": {"doubts": ["The fastest channel, Rh(cod)Cp → RhCp + cod, needs a change of spin, so its real rate may be lower by many powers of ten.", "ωB97M-V's energy of Rh(cod)Cp → RhCp + cod is 55 kJ/mol below CCSD(T)'s 396 (both electronic), so the main value is unsure."]}}, "O2": {"fastest_at_400_°C": "O2 → 2 O", "log10 of a ceiling on the calculated channels' forward rate per second at 200, 300 and 400 °C": {"ωB97M-V": [-48.3, -38.7, -32.0], "PBE0-D3(BJ)": [-49.1, -39.4, -32.5], "r²SCAN-D4": [-51.4, -41.2, -34.1], "ωB97M(2)": [-47.9, -38.4, -31.7], "CCSD(T)": [-45.8, -36.6, -30.2]}}}}, "simulated_growth": {"about": "Simulated every 25 °C. Growth is the metal's atoms a nm² in the last cycle, and counts from 0.15. It's unlimited, as in chemical vapour deposition, if it's over 30 or if a dose of the precursor by itself still deposits over a quarter as much after 200 to 1,900 s of it, on the shared steps, which lack any traps or routes that this cycle's add. That deposit may then still be changing, by tenfold or more. What one reactant deposits otherwise is named at about that share, and etching is a net loss of the metal. Such rates assume an endless supply of gas. Self-limited growth needn't be saturated, since the cycle may clear the residues that stop a reactant by itself. A window is where growth is self-limited, the metal's share of the deposit is within 9 at.% of the film's, the precursor doesn't go on depositing with its residues, and no foreign solid is named. One is named only if it's favoured at the end of every dose (in unlimited growth, of the precursor's), among the elements and the incomplete set of compounds, nearly all binary, that were calculated. The face also has to hold over one atom a nm² of each of its foreign elements, even if only in whole ligands, so a solid may be favoured within a window too. Of several, the one that gains most for each of its atoms is named, though another may be more stable. Where the cycles swing, and no solid passes that test in all of them, one that passes it in over half of them is named. All four functionals put every checked deposition from a halide, a carbonyl or RuO4 too far uphill, by about half of its enthalpy's mean size, so a lack of growth, or etching, may be false even where they agree.", "doubt": "Its outcome depends on steps whose tops weren't found. In the model all sites are alike, and each fragment and top has the best place that was found, so on this face every site can act as the step's edge, and the terraces have no paths of their own. As the precursor lands, a ligand already lets go of much of its hold on the metal, so its binding includes that, and its first barriers aren't those of the whole molecule. Whether a search finds such a form is partly chance, and can make similar precursors' binding differ by over 2 eV. The precursor's carbon has no sink in the model's main runs, so any that stays shuts the face, and limits the growth by assumption. A lack of deposition by the precursor alone, or a window's upper end, is therefore no sign that it's stable. In the other limit, if its carbon can also become graphite with no barrier, which may be too easy, the precursor alone first goes on depositing at 300 °C in rev-vdW-DF2. Only bare C atoms and chains become graphite, so any other fragments can jam the face, and delay that by over 100 K. RhO2 leaves as fast as its vapour pressure in the model allows at 350 to 425 °C in RPBE. That rate is an upper bound, and the pressure can be several powers of ten off, so any etching, onset or end of growth there is unsure. At 200 °C in optB88-vdW; 200 °C in RPBE the cycles don't settle, but swing, and their mean is given. Such swings need the model's uniform layer, and may not be real. At 375 °C that gas's vapour pressure is about 1e-17 Pa in rev-vdW-DF2, 1e-23 Pa in r²SCAN+rVV10, 1e-18 Pa in optB88-vdW and 1e-5 Pa in RPBE. In rev-vdW-DF2 at 50 to 75 and 325 to 650 °C the cycles leave over 1.5 units of adsorbed oxide on each nm². It's crowded by its footprint, a rough rule on which the growth can depend strongly. Near or below the simulated amounts of O*, DFT's layers rebuild the face or react, so their saturation is unsure, and a real face may go on reacting.", "rev-vdW-DF2": {"outcomes": {"50 to 175 °C": "no growth of Rh, with solid RhO2 favoured", "200 °C": "self-limited growth, with solid RhO2 favoured", "225 to 650 °C": "self-limited growth"}, "°C": [100, 150, 200, 250, 300, 350], "Rh in a cycle": [0.0097, 0, 1.8, 2.1, 2.0, 1.6, 1.6], "Rh from the precursor alone, with no sink for its carbon": [0, 0, 0, 0, 0, 0, 0], "Rh from the precursor alone, if its residues can form solids, and its carbon graphite, with no barrier": [0, 0, 0, 0, 2.0, 3.9], "C left in broken ligands by its first dose": [21, 21, 21, 21, 20, 18, 17], "at_175_°C_where_the_cycles_give_no_growth": {"left_on_each_nm2": {"O*": 22, "CCHCH2CCCHCHC*": 2.1, "Rh(cyclo[CCH2CH2CHCHCH2CH2CH])*": 0.54, "RhO(cod)*": 0.06}, "most_limiting_step": "CCHCH2CCCHCHC* → CCH2CHC* + CCHCHC*, in the dose and purge of O2. Its barrier on the bare face is 1.60 eV. Made ten times faster both ways, it raises the growth a few cycles later from 0.0052 to 0.035, the most of 35 tried that pile up no residue. Over the last 20 of 200 more cycles the mean growth is 0.02 with that haste, and 0.0037 without."}}, "r²SCAN+rVV10": {"outcomes": {"50 to 100 °C": "no growth of Rh, with solid Rh2O3 favoured", "125 to 175 °C": "no growth of Rh, with solid RhO2 favoured", "200 to 650 °C": "self-limited growth"}, "°C": [100, 150, 200, 250, 300, 350], "Rh in a cycle": [0, 0, 1.4, 1.8, 2.0, 2.1, 2.0], "Rh from the precursor alone, with no sink for its carbon": [0, 0, 0, 0, 0, 0, 0], "Rh from the precursor alone, if its residues can form solids, and its carbon graphite, with no barrier": [0, 0, 0, 0, 0, 0.9, 2.2], "where_the_layer_swings_from_cycle_to_cycle_so_that_the_last_ones'_mean_is_given": "200 °C", "C left in broken ligands by its first dose": [21, 21, 21, 21, 20, 19, 18], "at_175_°C_where_the_cycles_give_no_growth": {"left_on_each_nm2": {"O*": 22, "CCHCH2CCCHCHC*": 1.5, "Rh(cyclo[CCH2CH2CHCHCH2CH2CH])*": 0.98, "CCHCHCC*": 0.28}, "most_limiting_step": "CCHCH2CCCHCHC* → CCH2CHC* + CCHCHC*, in the dose and purge of O2. Its barrier on the bare face is 1.55 eV. Made ten times faster both ways, it raises the growth a few cycles later from 0.013 to 0.52, the most of 38 tried that pile up no residue. Over the last 20 of 200 more cycles the mean growth is 0.3 with that haste, and 0.011 without."}}, "optB88-vdW": {"outcomes": {"50 to 175 °C": "no growth of Rh, with solid RhO2 favoured", "200 to 650 °C": "self-limited growth"}, "°C": [100, 150, 200, 250, 300, 350], "Rh in a cycle": [0, 0, 2.0, 3.5], "Rh from the precursor alone, with no sink for its carbon": [0, 0, 0, 0, 0, 0, 0], "Rh from the precursor alone, if its residues can form solids, and its carbon graphite, with no barrier": [0, 0, 0, 0, 0], "where_the_layer_swings_from_cycle_to_cycle_so_that_the_last_ones'_mean_is_given": "200 °C", "C left in broken ligands by its first dose": [21, 21, 21, 21, 20, 19, 18], "at_175_°C_where_the_cycles_give_no_growth": {"left_on_each_nm2": {"O*": 22, "CCHCH2CCCHCHC*": 2.2, "CHCHO*": 0.56, "RhO(cod)*": 0.25}, "most_limiting_step": "The face is still slowly filling with C, of which the doses remove less than they bring."}}, "RPBE": {"outcomes": {"50 to 150 °C": "no growth of Rh", "175 to 275 °C": "no growth of Rh, with solid RhO2 favoured", "300 to 350 °C": "no growth of Rh", "375 to 650 °C": "etching"}, "°C": [100, 150, 200, 250, 300, 350], "Rh in a cycle": [0, 0, 0, 0, 0, -0.063], "Rh from the precursor alone, with no sink for its carbon": [0, 0, 0, 0, 0, 0, 0], "Rh from the precursor alone, if its residues can form solids, and its carbon graphite, with no barrier": [0, 0, 0, 0, 0, 0, 0], "still_changing_in_the_last_cycle": "300 °C", "where_the_layer_swings_from_cycle_to_cycle_so_that_the_last_ones'_mean_is_given": "200 °C", "C left in broken ligands by its first dose": [0.021, 0.032, 0.044, 0.062, 0.084, 0.11], "at_350_°C_where_the_cycles_give_no_growth": {"left_on_each_nm2": {"RhO2*": 4.2, "O*": 0.12}}}, "rev-vdW-DF2, if every adsorbate crowds every other": {"50 to 150 °C": "no growth of Rh, with solid C favoured", "175 to 375 °C": "no growth of Rh, with solid RhO2 favoured", "400 to 650 °C": "self-limited growth"}}, "one_simulated_cycle": {"about": "Cycle 3 of rev-vdW-DF2's simulation at 325 °C, on each nm². Only the largest amounts are given.", "doses": [{"dose": "Rh(cod)Cp", "gases_given_off_less_taken_up": {"H2O(g)": 9.1, "CO(g)": 2.9, "Rh(cod)Cp(g)": -1.9, "H2(g)": 1.6, "CO2(g)": 1.3, "cod(g)": 0.13, "C2H2(g)": 0.0077}, "left_after_its_purge": {"CCHCHC*": 1.8, "CCHC*": 0.91, "CCHCHCCHCC*": 0.47, "CHCCCHCHC*": 0.45, "CCHCC*": 0.26, "CCHCH2CCCHCHC*": 0.14}}, {"dose": "O2", "gases_given_off_less_taken_up": {"O2(g)": -28, "CO2(g)": 19, "H2O(g)": 4.3, "CO(g)": 0.06}, "left_after_its_purge": {"O*": 10, "RhO2*": 2.1}}]}, "simulated_window_up_to_400_°C": {"r²SCAN+rVV10": "200 to 400 °C", "optB88-vdW": "200 to 400 °C", "RPBE": "none", "rev-vdW-DF2, if every adsorbate crowds every other": "400 °C", "rev-vdW-DF2, if the steps whose tops weren't found have no barrier": "200 to 400 °C", "what the precursor's own deposition leaves of each window if its carbon can also become graphite with no barrier": {"r²SCAN+rVV10": "200 to 325 °C", "optB88-vdW": "200 to 300 °C"}, "caveat": "Within rev-vdW-DF2's window, a long dose of the precursor by itself favours solid C. It might go on decomposing on that solid, which the model can't show, so a real window may end far lower.", "solids_within_a_cycle": "At 325 °C rev-vdW-DF2 favours solid C after Rh(cod)Cp, by 0.89 eV an atom; and RhO2 after O2, by 0.41 eV an atom. The model keeps such atoms on top, for another dose to remove, so a real film may be less pure, or that solid.", "self-limited growth, without the window's other conditions": {"r²SCAN+rVV10": "200 to 400 °C", "optB88-vdW": "200 to 400 °C", "RPBE": "none"}}}